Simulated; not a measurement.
{"formula": "HfRhIrSn", "space_group": "F-43m", "property": "Mössbauer parameters", "of": {"nucleus": "119Sn"}, "method": {"name": "r²SCAN", "program": "dft", "known_error": "In our tests its isomer shifts missed 27 measured ones by 0.12 mm/s on average, and its splittings were typically a quarter off, and too large for tin(II)."}, "notes": ["The parameters are for atoms at rest. Velocities are for the γ ray of 23.87 keV. The splitting has the sign of eQVzz, for the excited level's tabulated quadrupole moment Q of −132 mb (Stone, IAEA, INDC(NDS)-0833, 2021).", "The hyperfine field rests on the calculated magnetic order, leaves out its orbital and dipolar parts, and isn't given as a value. At Sb in Pd₂MnSb it was 15% too large (Phys. Rev. C 13, OSTI 7362589).", "The isomer shift is against CaSnO₃ or SnO₂, from the density at the nucleus by a straight line that is fitted to the measured shifts of 27 sites. How well it ranks similar crystals hasn't been tested.", "Spin–orbit coupling is left out, which can move the gradients at and beside Hf, Ir and Sn. In our tests it moved some heavy elements' by next to nothing, and Bi's in Bi₂Se₃ by over half.", "The gradients are those of the magnetic state, whose order, uneven filling of the orbitals or slight distortion can give a site a gradient or an asymmetry that the structure's symmetry forbids.", "The remaining notes are on the crystal's structure and ground state.", "The magnetic orders were compared without spin–orbit coupling, which is strong on Rh, and can change which is lowest."], "caution": "The crystal's structure or ground state is in some doubt; see the notes after the results.", "values": {"sites": {"Sn": {"isomer_shift_mm_per_s": 1.19, "quadrupole_splitting_mm_per_s": -0.01, "Vzz_1e21_V_per_m2": 0.169, "asymmetry": 0, "Vzz_axis": "along ⟨111⟩ (along its bonds to Ir and Rh)", "contact_hyperfine_field_T": null}}}, "structure": {"cell": {"a": 6.478}, "sites": [["Hf", "4a", 0, 0, 0], ["Rh", "4c", 0.25, 0.25, 0.25], ["Ir", "4d", 0.75, 0.75, 0.75], ["Sn", "4b", 0.5, 0.5, 0.5]], "relaxed_in": "r²SCAN", "starting_structure": "a calculated one from the Alexandria database"}, "ground_state": {"method": "r²SCAN", "program": "dft", "energy_above_hull_meV_per_atom": 120, "magnetic_order": "antiferromagnetic"}, "notes_on_the_results": {"notes": ["At Sn the calculation gives a contact hyperfine field of size 8.5 T.", "By Löwdin's projections, Sn's valence shell holds 1.26 s and 2.91 p electrons, of which the p orbital along the axis of Vzz holds 0.97 electrons, and the two across it 0.97 each on average. These counts move charge from anions to cations, so they compare only between sites with like neighbours, and to about 0.03 electron. In our tests an imbalance of under 0.2 electron followed the gradient poorly. In a few test crystals an s electron was worth about +3.6 mm/s of shift, and a p electron −0.4.", "The structure's symmetry would allow no gradient at Sn, but the magnetic order, or a distortion too slight to be shown, breaks that symmetry.", "The remaining notes are on the crystal's structure and ground state.", "DFT often gives a metal weak moments that the real one lacks, so this one's may not be real."]}, "run_times": {"this_property": ["r²SCAN single point with electric field gradients, 2 runs (8 atoms, spin-polarised): 43 s (1,372 k-points) and 2.1 min (2,916 k-points) on 16 vCPUs (Intel Xeon).", "r²SCAN single point (8 atoms, 1,728 k-points, spin-polarised): 89 s on 16 vCPUs (Intel Xeon).", "Together these used 68 vCPU-minutes."]}}